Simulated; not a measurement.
{"title": "Selective deposition: the packing of a layer of SiMe₂(C₂H₄CF₃)(NMe₂) [(dimethylamino)dimethyl(3,3,3-trifluoropropyl)silane] on methylated amorphous SiO₂ (a model of SiOCH), with 2.8 Si–CH₃ and 1.4 OH per nm²", "series": [{"series": "Selective deposition: a layer of SiMe₂(C₂H₄CF₃)(NMe₂) [(dimethylamino)dimethyl(3,3,3-trifluoropropyl)silane] on each surface", "what_changes": "the surface"}, {"series": "Selective deposition: a layer of each inhibitor on methylated amorphous SiO₂ (a model of SiOCH), with 2.8 Si–CH₃ and 1.4 OH per nm²", "what_changes": "the inhibitor"}], "layer": "a layer of SiC₅H₁₀F₃ from SiMe₂(C₂H₄CF₃)(NMe₂), held by Si–O bonds, in place of some of the face's H", "equation": "SiMe₂(C₂H₄CF₃)(NMe₂) + H* → SiC₅H₁₀F₃* + C₂H₇N", "notation": "A star marks what is bound to the surface.", "method": {"slab": "The slab was cut from a glass that the learned potential PET-MAD-S 1.6 quenched from the melt, and that r²SCAN+rVV10 relaxed to zero stress. Its lower part is held, and the cut bonds there are capped with H or OH. That potential chose which silanols to condense, and CH₃ then took the place of four of the six OH that were left. One OH lies in the open, and the other is sheltered, on a Si that also bears a CH₃. r²SCAN+rVV10 relaxed that, and found none of a learned potential's annealed forms lower. For this record DFT relaxed all but the 34 held atoms of the slab's 109 (Si₂₉C₄H₂₀O₅₆), in a periodic cell of 12.05 by 12.04 Å at 91° (1.45 nm²) that is 30 Å high.", "dft": "Plane-wave PAW DFT, with a cutoff of 570 eV (around which the plane waves fade out), the Γ point alone, Gaussian smearing of 0.01 eV and a dipole correction. Each gas is one molecule in a box, at the same cutoff. Structures were converged on r²SCAN+rVV10's own forces, nearly always to 0.04 eV/Å, and to 0.1 unless a doubt says otherwise, by our optimiser, in which a learned potential only chooses the next point. Each energy is then a single point with a search for lower electronic states, magnetic ones included. The values in HSE06-D3(BJ), optB88-vdW, rev-vdW-DF2 and ωB97M-V are such single points on r²SCAN+rVV10's structures, and not those methods' own minima or saddles.", "form": "Its form is the product of a first reaction on the clean face: exchange of its NMe₂ with the face's O–H.", "search": "Molecules were added one at a time, from 187 starts in all, which the potential PET-MAD (PET-MAD-S 1.6, learned from r²SCAN without spin), with D3(BJ) added, relaxed and ranked. In that search each took the lowest site that was left, and the earlier ones kept theirs, though DFT may have preferred other sites at each coverage. The best were also annealed from 450 K with a second learned potential. At each listed coverage DFT took a few steps from the best few of each search, and relaxed the lowest. A lower packing may exist.", "lower_forms": "In r²SCAN+rVV10, a start from the face's shape under a tert-butyl inhibitor found the cell with 2 molecules 0.53 eV lower. DFT relaxed each such form, in which molecules or protons have moved, and perhaps some of the face's own atoms and bonds. The energies below are the lowest forms', but the structures, their other properties and the run times are the first search's."}, "known_errors": ["This method's transition states missed our check against measurements: r²SCAN+rVV10 put 18 of 19, mostly of small molecules on silicon and metals, lower against the gas than experiments do, and was off by 0.38 eV on average (76% of their mean size, or 3.7 decades in a rate at 250 °C), and rev-vdW-DF2 by 0.30 eV (59%). A second check judged r²SCAN+rVV10's mean errors by pass marks that we fixed beforehand. Its measurements are mostly of small molecules, and its desorptions mostly of weakly bound ones, near 200 K. The 55 free-energy barriers to desorption from metals were 22% off, mostly too high, which passes, but is no better than guessing one value for all (rev-vdW-DF2 was 30% off, mostly too low, and misses). Without Au and Ag r²SCAN+rVV10's error is 32%, which would miss. The 31 on bare oxides and graphite were 18% off, which passes (rev-vdW-DF2 was 29% off, and misses). The 20 prefactors of desorption were 1.5 decades off, mostly too high, which only just passes, but is no better than guessing one value for all. The 16 free-energy barriers to a first reaction on metals were 26% off, mostly too low, which misses (rev-vdW-DF2 was 26% off, mostly too low, and misses). The 14 free-energy barriers to a layer's decomposition on metals were 51% off, mostly too high, which misses, and is no better than guessing one value for all (rev-vdW-DF2 was 50% off, and misses). The worst was four times too high, in a perfect layer that left its fragments no free site, and 3 more layers gave no value. The 10 chances that a precursor reacts at a collision were 4.2 decades off, too high in 8, which misses, and is no better than guessing one value for all (rev-vdW-DF2 was 4.0 decades off, too high in 8, and misses). About half of those references are our estimates from the dose that saturates a face, whereas the calculation is for its best site. The 12 chances that H₂ or CH₄ reacts at a collision with a metal were 1.6 decades off, too high in 12, which passes (rev-vdW-DF2 was 1.0 decades off, too high in 10, and passes). The 43 full layers' densities were 27% off, which misses. On metals the outcome was right for 42 of 43 molecules that react on heating, and 18 of 27 that leave whole, which misses. Another 5 of its slowest cases hadn't ended. No rate was checked for a precursor of Mo, Ru or Hf, on a native oxide, or for any precursor on a layer.", "Of 30 random early layers that were searched again, twice as hard and from another seed, 28 (nine on conductors) were compared in r²SCAN+rVV10, as the other two had since been given another form. The full layer's count changed in 10 (36%), by one molecule in seven and by two in three, so its density is rough. At the same coverage the mean energy of adding moved by 0.05 eV on average (4% of its mean size), either way. The first molecule's moved by over 0.1 eV in five, and by 0.69 eV (32%) at most.", "This is one patch of 1.5 nm² of one glass, whose sites differ from each other and from other patches'. It has strained small rings, and hollows about 5 Å deep. Its methyls are all on top, where a real low-k film also has them inside, and often pores.", "Every molecule takes one form, that of the first on the clean face, and counts only if it lies about as close to the face as that. Later reactions, such as further bonds to the face or cross-links, are left out, as are the barriers to adding each molecule. The cell holds a whole number of molecules, so the density comes in steps of 0.69 per nm². A real layer has disorder and gaps that so small a cell can't show.", "Energies are electronic ones, extrapolated to no smearing, with no zero-point, thermal or entropy terms and no spin–orbit coupling. They hold for this slab and coverage, and the slab's size wasn't varied for this case.", "These are calculated steps on ideal slabs, and no forecast of whether or where a film grows, even where the methods agree. A rule that we built on such steps called 22 of 50 published cases of selective deposition rightly (44%), where always saying “no selectivity” gets 25.", "The SiOCH slab may not be in its lowest form. "], "doubts": ["Some of these results are doubtful; see the notes after them."], "coverages": {"about": "An energy of adding is the equation's, for each molecule that was added since the row before, and is negative where that is favourable. Heights are those of each molecule's top atom above the clean face's four highest heavy atoms. The hidden share and the widest opening (a circle's diameter) are of the molecules' van der Waals spheres, seen from straight above. The spacing is the mean distance to the nearest molecule's foot. Charges are Bader's, for each molecule's largest fragment. All but the energies are r²SCAN+rVV10's.", "in_order": [{"molecules": 0, "per_nm2": 0.0, "protons_on_the_face": {"O–H": 2}, "dipole_e_Å": -0.13, "levels_from_the_vacuum_eV": {"highest_filled": -7.73, "lowest_empty": -1.43}}, {"molecules": 1, "per_nm2": 0.7, "is": "the full layer", "energy_of_adding_eV": {"r²SCAN+rVV10": -1.22, "rev-vdW-DF2": -1.11, "optB88-vdW": -1.39, "HSE06-D3(BJ)": -1.27, "ωB97M-V": -1.26}, "bonds_to_the_face": {"Si–O": {"for_each_molecule": 1.0, "mean_Å": 1.64}}, "heights_Å": [3.5], "spacing_Å": 12.0, "hidden_share": 0.3, "widest_opening_Å": 8.3, "charge_e": 0.85, "protons_on_the_face": {"O–H": 1}, "dipole_e_Å": 0.07, "levels_from_the_vacuum_eV": {"highest_filled": -7.08, "lowest_empty": -1.15}}, {"molecules": 2, "per_nm2": 1.4, "is": "one more than the full layer", "bonds_to_the_face": {"Si–O": {"for_each_molecule": 1.0, "mean_Å": 1.66}}, "heights_Å": [3.5, 4.6], "spacing_Å": 6.1, "hidden_share": 0.58, "widest_opening_Å": 5.0, "charge_e": 0.85, "dipole_e_Å": 0.15, "levels_from_the_vacuum_eV": {"highest_filled": -7.01, "lowest_empty": -1.07}}]}, "full_layer": {"criterion": "By our own criterion the layer is full once further molecules would each gain over 0.5 eV less than the first, on average. That is the least limit that we use.", "molecules": 1, "per_nm2": 0.7, "count_by_each_method_among_the_listed_coverages": {"r²SCAN+rVV10": 1, "rev-vdW-DF2": 1, "optB88-vdW": 1, "HSE06-D3(BJ)": 1, "ωB97M-V": 1}}, "values": [{"quantity": "the energy of adding the first molecule", "eV": {"r²SCAN+rVV10": -1.22, "rev-vdW-DF2": -1.11, "optB88-vdW": -1.39, "HSE06-D3(BJ)": -1.27, "ωB97M-V": -1.26}, "agreement": "The slab's 5 methods with dispersion agree on the sign, and span 0.28 eV, or 23% of r²SCAN+rVV10's value."}], "structure": {"about": "The full layer as r²SCAN+rVV10 relaxed it, in Å, without the hydrogens on carbon. The vacuum lies along +z.", "cell_in_the_plane": [[12.05, 0.0], [-0.18, 12.04]], "molecules": ["Si 12.08 0.84 17.20; C 12.70 -0.89 17.46; C 10.93 1.37 18.56; F 14.95 4.26 15.68; C 15.36 2.97 15.59; F 16.02 2.85 14.42; F 16.27 2.79 16.57; C 14.22 2.00 15.70; C 13.51 2.04 17.06"], "atoms_of_the_face_that_they_are_bonded_to": "O 11.26 0.90 15.78"}, "notes_on_the_results": {"doubts": ["The layer that we call full hides 30% of the face, not counting the face's own groups, and has an opening 8.3 Å wide. One more molecule can be added, and only our criterion on its energy stops the layer there."]}, "run_times": ["search for a layer's packing with the learned potential PET-MAD and D3(BJ), 3 runs (128 to 166 atoms): 4 to 438 s each on 32 vCPUs (Intel Xeon).", "r²SCAN+rVV10 relaxation, with the learned potential PET-MAD choosing the steps, 2 runs (109 atoms): 23 to 181 s each on 16 vCPUs (AMD EPYC, Intel Xeon).", "r²SCAN+rVV10 single point, with a search for lower electronic states, 4 runs (109 to 145 atoms): 81 to 160 s each on 16 vCPUs (AMD EPYC, Intel Xeon).", "anneals by molecular dynamics, and relaxations with a learned potential, and not DFT, 2 runs (127 to 145 atoms): 147 to 158 s each on one shared H100.", "r²SCAN+rVV10 start of a relaxation, with the learned potential PET-MAD choosing the steps, 10 runs (127 to 145 atoms): 43 to 211 s each on 16 vCPUs (AMD EPYC, Intel Xeon).", "r²SCAN+rVV10 relaxation of a molecule in the DFT code, with the learned potential PET-MAD choosing the steps (28 atoms): 81 s on 16 vCPUs (Intel Xeon).", "r²SCAN+rVV10 single point of a molecule in the DFT code, with a search for lower electronic states (28 atoms): 42 s on 16 vCPUs (AMD EPYC).", "r²SCAN+rVV10 relaxation of a molecule in the DFT code, with the learned potential PET-MAD choosing the steps (10 atoms): 31 s on 8 vCPUs (AMD EPYC).", "r²SCAN+rVV10 single point of a molecule in the DFT code, with a search for lower electronic states (10 atoms): 32 s on 8 vCPUs (AMD EPYC).", "rev-vdW-DF2 single point, with a search for lower electronic states, 4 runs (109 to 145 atoms): 52 to 129 s each on 16 vCPUs (AMD EPYC, Intel Xeon).", "optB88-vdW single point, with a search for lower electronic states, 4 runs (109 to 145 atoms): 73 to 164 s each on 16 vCPUs (AMD EPYC, Intel Xeon).", "HSE06-D3(BJ) single point, with a search for lower electronic states (109 atoms): 16 s on one H200.", "ωB97M-V single point, with a search for lower electronic states (109 atoms): 35 s on one H200.", "HSE06-D3(BJ) single point, with a search for lower electronic states, 3 runs (109 to 145 atoms): 255 to 1,232 s each on 16 vCPUs (AMD EPYC, Intel Xeon).", "ωB97M-V single point, with a search for lower electronic states, 3 runs (109 to 145 atoms): 732 to 1,631 s each on 16 vCPUs (AMD EPYC, Intel Xeon).", "rev-vdW-DF2 single point of a molecule in the DFT code, with a search for lower electronic states (28 atoms): 109 s on 16 vCPUs (Intel Xeon).", "optB88-vdW single point of a molecule in the DFT code, with a search for lower electronic states (28 atoms): 103 s on 16 vCPUs (Intel Xeon).", "HSE06-D3(BJ) single point of a molecule in the DFT code, with a search for lower electronic states (28 atoms): 150 s on 16 vCPUs (Intel Xeon).", "ωB97M-V single point of a molecule in the DFT code, with a search for lower electronic states (28 atoms): 117 s on 16 vCPUs (AMD EPYC).", "rev-vdW-DF2 single point of a molecule in the DFT code, with a search for lower electronic states (10 atoms): 21 s on 8 vCPUs (AMD EPYC).", "optB88-vdW single point of a molecule in the DFT code, with a search for lower electronic states (10 atoms): 21 s on 8 vCPUs (AMD EPYC).", "HSE06-D3(BJ) single point of a molecule in the DFT code, with a search for lower electronic states (10 atoms): 25 s on 8 vCPUs (AMD EPYC).", "ωB97M-V single point of a molecule in the DFT code, with a search for lower electronic states (10 atoms): 56 s on 8 vCPUs (AMD EPYC)."]}